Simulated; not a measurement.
{"formula": "NaTa3O8", "space_group": "Ibam", "property": "band gap", "method": {"name": "HSE06, without phonons or spin–orbit coupling, but for the values that name the coupling", "program": "dft"}, "notes": ["HSE06's band edges were sought on its k-mesh, at points where the ground state's bands lie at or near their edges, and where its own levels pointed to a narrower gap. So a place that symmetry doesn't fix is usually taken from those bands, and is only rough.", "The change that spin–orbit coupling makes to the gap is from HSE06 made self-consistent with it.", "Coordinates of k are in the reciprocal axes of the conventional cell.", "The remaining notes are on the crystal's structure and ground state.", "A real form can lie above another if it is made at high pressure or temperature. DFT can also misrank two forms, as r²SCAN puts rutile above anatase, and hcp Co above bcc."], "caution": "The crystal's structure or ground state is in some doubt; see the notes after the results.", "structure": {"cell": {"a": 7.244, "b": 10.411, "c": 7.024}, "sites": [["Na", "4a", 0, 0, 0.25], ["Ta", "4b", 0.5, 0, 0.25], ["Ta", "8j", 0.2395, 0.2628, 0], ["O", "8j", 0.0112, 0.8272, 0], ["O", "8j", 0.115, 0.4298, 0], ["O", "16k", 0.1947, 0.358, 0.2968]], "relaxed_in": "r²SCAN", "starting_structure": "a measured one from the Crystallography Open Database"}, "values": {"band_gap_eV": 4.27, "gap_type": "indirect", "valence_top_at": "Γ", "conduction_bottom_at": "zone-boundary point k = (0, 1, 0)", "least_direct_gap_eV": 4.44, "least_direct_gap_at": "near k = (0, 0.6, 0)", "band_gap_with_spin_orbit_eV": 4.26, "least_direct_gap_with_spin_orbit_eV": 4.43}, "ground_state": {"method": "r²SCAN", "program": "dft", "energy_above_hull_meV_per_atom": 8, "band_gap_eV": 3.22, "band_gap_with_spin_orbit_eV": 3.21, "magnetic_order": "none"}, "notes_on_the_results": {"notes": ["The remaining notes are on the crystal's structure and ground state.", "The crystal lies 8 meV per atom above another structure of this formula, one built by analogy with a form of LiTa₃O₈, in space group C2/c."], "on_the_method": {"known_error": "In our tests on 35 oxides of early transition metals to which it gave over 4 eV, HSE06's gap was always wider than the measured one, mostly an edge of absorption, by 1.0 eV on average."}}, "run_times": {"this_property": ["HSE06 single point with band energies, 2 runs (24 atoms): 16 s (16 k-points, bands at 1 k-point) and 33 s (3×3×3 k-mesh, bands at 6 k-points) on 16 vCPUs.", "HSE06+SOC single point with band energies (24 atoms, 16 k-points, bands at 1 k-point): 59 s on 32 vCPUs (AMD EPYC).", "Together these used 45 vCPU-minutes."]}}